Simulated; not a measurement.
{"material": "amorphous La₀.₇Sc₀.₃O₁.₅ on 4H-SiC", "family": "amorphous insulators on GaN and silicon carbide", "design": {"channel": "4H-SiC", "host": "La", "guest": "Sc", "share": 0.3, "nitrogen": 0}, "what": "one cell of amorphous La₀.₇Sc₀.₃O₁.₅", "formula": "La28Sc12O60", "method": "Quenched from the melt with the learned potential PET-MAD, which also gave the vibrations, and relaxed with its cell in r²SCAN (our DFT code). The gap with vibrations is from one snapshot, so its difference from the gap at rest is noisy. A gap is at Γ. It passes over one filled level for every 20 anions, and up to as many empty ones that are spread over fewer than ten atoms. The optical permittivity is from r²SCAN in VASP.", "check_against_measurements": {"summary": "Barriers for holes were compared with 18 photoemission values from three groups, mostly of simple oxides on GaN. A change of insulator within one group's values was 0.63 eV off, against 1.03 eV for predicting no change, but among the metal oxides alone it was hardly better than predicting no change. Barriers for electrons failed the same check (1.6 eV off, no better than no change), and oxynitrides, the interface's own dipole and the other properties are unchecked.", "properties": {"barrier for holes": {"bar": "missed, with an error in a change of 0.63 eV, where 0.5 was allowed and predicting no change gives 1.03", "least_change_taken_as_resolved": "0.65 eV"}}, "failed": {"barrier for electrons": "an error in a change of 1.63 eV, against a bar of 0.50 and 1.60 for predicting no change"}}, "known_limit": "Against 12 measured cases on GaN and SiC, ten of this method's conduction edges were within about 0.8 eV, as often high as low. MgO's was about 3 eV too low, and that of an oxide of Al and Ti 1.5 eV too high. So a change in the barrier for electrons between insulators was no better than predicting none.", "caveats": ["By our own rule, a cell is partly crystallised if its cations' strongest Bragg peak is over half a perfect crystal's. Glassy ones have 0.15 to 0.4 of it, and some lie between.", "The hybrid's gaps of these glasses can miss those of real films by about 2 eV either way. Silica's is 9.9 eV against a measured 8.9 (Afanas'ev and Stesmans, 2000), and MgO's barriers on GaN are 2.3 eV for holes and 0.1 for electrons, against a measured 1.2 and 2.8 (Supardan and colleagues, 2019)."], "quench_ps": 14.1, "partly_crystallised": false, "density_g_cm3": 5.548, "optical_permittivity_zz": 4.181, "gap_ev": {"r2scan": 4.028, "hse06": 5.042, "dielectric_dependent_pbe0": 5.686, "dielectric_dependent_pbe0_with_vibrations": 5.494}, "cations": {"La": {"anions_around": 6.429, "median_bond_angstrom": 2.465}, "Sc": {"anions_around": 5.417, "median_bond_angstrom": 2.093}}, "largest_force_left_ev_angstrom": 0.037, "structure_from_learned_potential": {"lattice_angstrom": [[11.721, 0.0, 0.0], [0.0, 11.721, 0.0], [0.0, 0.0, 11.721]], "sites_fractional": [["La", 0.4241, 0.6284, 0.6984], ["O", 0.0741, 0.2213, 0.2183], ["O", 0.1795, 0.9699, 0.7383], ["Sc", 0.3536, 0.9471, 0.2533], ["La", 0.9636, 0.7729, 0.4385], ["La", 0.389, 0.2769, 0.8835], ["Sc", 0.5615, 0.3462, 0.6561], ["La", 0.2728, 0.2836, 0.1887], ["O", 0.3644, 0.3116, 0.3949], ["O", 0.4098, 0.9362, 0.4145], ["O", 0.825, 0.4468, 0.44], ["La", 0.9363, 0.6323, 0.7379], ["O", 0.4174, 0.2536, 0.6556], ["Sc", 0.9048, 0.1429, 0.1447], ["O", 0.0471, 0.5024, 0.6272], ["La", 0.0553, 0.2133, 0.9012], ["La", 0.4402, 0.5048, 0.3812], ["O", 0.8418, 0.2366, 0.2826], ["La", 0.2008, 0.4868, 0.9505], ["Sc", 0.8826, 0.4318, 0.0035], ["O", 0.2279, 0.1234, 0.5374], ["O", 0.3176, 0.5241, 0.5505], ["Sc", 0.7058, 0.2436, 0.9293], ["O", 0.2208, 0.2761, 0.9973], ["Sc", 0.9605, 0.6895, 0.036], ["La", 0.2373, 0.3368, 0.5704], ["O", 0.9844, 0.795, 0.9051], ["O", 0.668, 0.7685, 0.8058], ["La", 0.0668, 0.1179, 0.4005], ["La", 0.6807, 0.3182, 0.3678], ["La", 0.7737, 0.9003, 0.9265], ["O", 0.9483, 0.0111, 0.2638], ["Sc", 0.8483, 0.8797, 0.1961], ["O", 0.5865, 0.4308, 0.2346], ["La", 0.4531, 0.1312, 0.4758], ["La", 0.5681, 0.0636, 0.121], ["O", 0.8659, 0.2543, 0.0121], ["La", 0.1114, 0.9477, 0.138], ["O", 0.0023, 0.7832, 0.1945], ["O", 0.3911, 0.7715, 0.865], ["La", 0.1991, 0.6605, 0.2323], ["O", 0.3915, 0.6644, 0.2771], ["O", 0.776, 0.8443, 0.3406], ["O", 0.555, 0.2488, 0.0169], ["O", 0.5011, 0.4584, 0.7853], ["Sc", 0.5473, 0.4206, 0.0722], ["La", 0.7696, 0.0484, 0.3915], ["O", 0.3816, 0.086, 0.8602], ["O", 0.1759, 0.4621, 0.2322], ["O", 0.6622, 0.947, 0.5435], ["O", 0.0335, 0.9381, 0.4992], ["O", 0.771, 0.0193, 0.1232], ["La", 0.4591, 0.7579, 0.066], ["O", 0.0044, 0.0586, 0.0231], ["O", 0.2226, 0.5933, 0.7819], ["La", 0.1873, 0.7844, 0.8305], ["La", 0.9924, 0.3951, 0.2968], ["O", 0.295, 0.7516, 0.6288], ["O", 0.8268, 0.7088, 0.5688], ["O", 0.5163, 0.8825, 0.2151], ["O", 0.8612, 0.5867, 0.9238], ["O", 0.4076, 0.0019, 0.6368], ["O", 0.9048, 0.5197, 0.1499], ["O", 0.5672, 0.9064, 0.9897], ["O", 0.8859, 0.1297, 0.5259], ["O", 0.6453, 0.6267, 0.3672], ["La", 0.9155, 0.3522, 0.6073], ["O", 0.0638, 0.7522, 0.653], ["La", 0.2465, 0.9047, 0.5237], ["La", 0.7217, 0.6008, 0.193], ["O", 0.9271, 0.1852, 0.7441], ["La", 0.6699, 0.5646, 0.855], ["O", 0.7083, 0.4166, 0.9855], ["La", 0.4919, 0.9353, 0.8081], ["O", 0.6867, 0.0768, 0.8739], ["O", 0.6801, 0.2884, 0.768], ["O", 0.2816, 0.8409, 0.1281], ["La", 0.5673, 0.8111, 0.3984], ["O", 0.5806, 0.4522, 0.5205], ["O", 0.6044, 0.1268, 0.3207], ["Sc", 0.173, 0.6245, 0.5894], ["O", 0.5824, 0.5966, 0.0474], ["O", 0.0243, 0.4112, 0.9123], ["O", 0.6318, 0.2193, 0.5415], ["O", 0.5873, 0.6999, 0.5852], ["Sc", 0.7115, 0.5699, 0.5252], ["O", 0.8219, 0.9263, 0.7272], ["O", 0.7802, 0.5089, 0.6822], ["La", 0.7343, 0.1139, 0.6804], ["O", 0.0591, 0.3132, 0.4683], ["O", 0.3738, 0.0999, 0.1872], ["La", 0.9943, 0.0011, 0.6783], ["O", 0.1355, 0.6818, 0.4262], ["O", 0.1326, 0.6477, 0.0304], ["O", 0.1928, 0.9684, 0.318], ["Sc", 0.7127, 0.8134, 0.6437], ["O", 0.2079, 0.2534, 0.7576], ["O", 0.3819, 0.4242, 0.0485], ["Sc", 0.2883, 0.1024, 0.7092], ["O", 0.7979, 0.7606, 0.0841]]}, "structure_after_r2scan": {"lattice_angstrom": [[11.929, -0.061, 0.013], [-0.061, 11.772, 0.208], [0.013, 0.208, 11.489]], "sites_fractional": [["La", 0.4255, 0.6207, 0.7067], ["O", 0.0769, 0.2113, 0.2205], ["O", 0.1933, 0.9624, 0.7482], ["Sc", 0.3494, 0.9403, 0.262], ["La", 0.9701, 0.787, 0.4515], ["La", 0.3837, 0.2793, 0.8861], ["Sc", 0.5609, 0.3392, 0.6563], ["La", 0.2714, 0.2812, 0.196], ["O", 0.3617, 0.3197, 0.3878], ["O", 0.4063, 0.9249, 0.424], ["O", 0.8288, 0.4566, 0.4296], ["La", 0.956, 0.6102, 0.7395], ["O", 0.4097, 0.2582, 0.6616], ["Sc", 0.8999, 0.1435, 0.1364], ["O", 0.0667, 0.4967, 0.6186], ["La", 0.0483, 0.2217, 0.8897], ["La", 0.4511, 0.5046, 0.3769], ["O", 0.8397, 0.2524, 0.253], ["La", 0.1935, 0.4801, 0.9724], ["Sc", 0.879, 0.4367, 0.9967], ["O", 0.233, 0.1271, 0.5347], ["O", 0.326, 0.5265, 0.549], ["Sc", 0.7042, 0.2476, 0.9234], ["O", 0.2112, 0.2745, 0.9981], ["Sc", 0.96, 0.6998, 0.0294], ["La", 0.2363, 0.3412, 0.5689], ["O", 0.9863, 0.8046, 0.8904], ["O", 0.6533, 0.7712, 0.8104], ["La", 0.0638, 0.1174, 0.4149], ["La", 0.6921, 0.3124, 0.3762], ["La", 0.7516, 0.9008, 0.9331], ["O", 0.9479, 0.0137, 0.2674], ["Sc", 0.857, 0.88, 0.1963], ["O", 0.5922, 0.4267, 0.236], ["La", 0.4471, 0.1323, 0.4698], ["La", 0.5611, 0.0668, 0.1216], ["O", 0.8654, 0.2571, 0.9969], ["La", 0.1168, 0.9692, 0.1419], ["O", 0.0095, 0.795, 0.1828], ["O", 0.3933, 0.7654, 0.874], ["La", 0.1906, 0.6658, 0.2276], ["O", 0.3819, 0.65, 0.2588], ["O", 0.786, 0.84, 0.3435], ["O", 0.5542, 0.2512, 0.0128], ["O", 0.5085, 0.4498, 0.7913], ["Sc", 0.5477, 0.4199, 0.0707], ["La", 0.7684, 0.0443, 0.3824], ["O", 0.3828, 0.0884, 0.8658], ["O", 0.1638, 0.4628, 0.1995], ["O", 0.6652, 0.9399, 0.5398], ["O", 0.0068, 0.9557, 0.5296], ["O", 0.7676, 0.0202, 0.1321], ["La", 0.4575, 0.7516, 0.0759], ["O", 0.999, 0.0591, 0.0132], ["O", 0.2343, 0.5821, 0.793], ["La", 0.1998, 0.7687, 0.8425], ["La", 0.9911, 0.3889, 0.2841], ["O", 0.3034, 0.7473, 0.6311], ["O", 0.8345, 0.7115, 0.5774], ["O", 0.5081, 0.8818, 0.222], ["O", 0.8578, 0.5959, 0.9187], ["O", 0.4077, 0.0089, 0.6381], ["O", 0.9082, 0.5235, 0.142], ["O", 0.5622, 0.9077, 0.9961], ["O", 0.8432, 0.1866, 0.4963], ["O", 0.6404, 0.6308, 0.3634], ["La", 0.9178, 0.3497, 0.5991], ["O", 0.0749, 0.7496, 0.6508], ["La", 0.245, 0.9076, 0.5381], ["La", 0.7247, 0.5957, 0.1919], ["O", 0.9384, 0.1609, 0.7267], ["La", 0.6726, 0.5677, 0.8463], ["O", 0.7087, 0.4195, 0.9835], ["La", 0.4854, 0.9362, 0.8093], ["O", 0.681, 0.0824, 0.8764], ["O", 0.6956, 0.2904, 0.7558], ["O", 0.2754, 0.8438, 0.1319], ["La", 0.5702, 0.8127, 0.4058], ["O", 0.5942, 0.4478, 0.5212], ["O", 0.6063, 0.1233, 0.3169], ["Sc", 0.1836, 0.6243, 0.5819], ["O", 0.5836, 0.5961, 0.0462], ["O", 0.0167, 0.4233, 0.8962], ["O", 0.6101, 0.2119, 0.5456], ["O", 0.5976, 0.6887, 0.5919], ["Sc", 0.7195, 0.5701, 0.524], ["O", 0.8076, 0.9283, 0.7342], ["O", 0.7948, 0.5072, 0.6806], ["La", 0.7423, 0.114, 0.6746], ["O", 0.0622, 0.3123, 0.4632], ["O", 0.371, 0.0983, 0.2024], ["La", 0.998, 0.9577, 0.7331], ["O", 0.1361, 0.6873, 0.4227], ["O", 0.1272, 0.6566, 0.0183], ["O", 0.1878, 0.9638, 0.3331], ["Sc", 0.7158, 0.8097, 0.6482], ["O", 0.2028, 0.2491, 0.7557], ["O", 0.382, 0.4148, 0.0555], ["Sc", 0.2885, 0.1061, 0.713], ["O", 0.8022, 0.7622, 0.0863]]}, "run_times": ["r²SCAN and HSE06 on the channel's crystal in our DFT code (8 atoms): 8 s on 16 vCPUs (Intel Xeon).", "melt, quench and vibrations of the glass with PET-MAD, 6 runs (100 atoms): 1,691 to 1,967 s each on 4 vCPUs (AMD EPYC).", "r²SCAN relaxation of the glass in our DFT code, 6 runs (100 atoms): 163 to 811 s each on 16 vCPUs (AMD EPYC, Intel Xeon).", "levels of the glass in our DFT code, once with HSE06 and twice with dielectric-dependent PBE0, 6 runs (100 atoms): 260 to 1,423 s each on 16 vCPUs (AMD EPYC, Intel Xeon).", "melt and quench of the insulator on the channel with PET-MAD, 10 runs (270 atoms): 634 to 1,962 s each on 16 vCPUs (AMD EPYC, Intel Xeon).", "r²SCAN relaxation of the stack in our DFT code, 10 runs (366 atoms): 245 to 580 s each on 16 vCPUs (AMD EPYC, Intel Xeon)."]}